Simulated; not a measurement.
{"formula": "BaSi(PO4)2", "space_group": "C2/m", "property": "point defect", "of": {"defect": "K on Ba's site"}, "method": {"name": "r²SCAN supercell at one k-point, searched from several starting structures in PBEsol, corrected for its size, and set against HSE06's band edges", "program": "VASP 6.6.1, with our DFT code for the band edges and the permittivity, and pydefect 0.10.1 for the correction", "known_error": "Twenty-four acceptors' levels were 0.26 eV from measured ones on average, and mostly too deep, and localised holes were up to 0.8 eV too deep; formation energies were 0.5 eV off for Schottky and Frenkel pairs, nearly all in halides, and a like calculation of neutral oxygen vacancies was 0.8 eV off."}, "notes": ["Charges from +1 to −1 were calculated, in a supercell of 96 atoms whose images lie 10.5 Å apart. There, at one mean-value k-point, away from Γ, VASP relaxed eight defect structures with PBEsol, and then, with r²SCAN, the best at each charge that the defect held. A relaxation stops, often at its first step in the second functional, once it is predicted to gain under 4 meV more in the first or 8 meV in the second, and that gain is counted. One that runs out of steps may have up to 50 meV left. The size correction (after Kumagai and Oba) uses a static permittivity of 7.1 to 9.3 by axis.", "The remaining notes are on the crystal's structure and ground state.", "The gap in r²SCAN is typically 20 to 30% too narrow, by our tests."], "caution": "Some of these results are doubtful; see the notes after them.", "structure": {"cell": {"a": 7.902, "b": 4.974, "c": 7.658, "beta": 94.73}, "sites": [["Ba", "2a", 0, 0, 0], ["Si", "2c", 0, 0, 0.5], ["P", "4i", 0.3658, 0, 0.6909], ["O", "4i", 0.2171, 0, 0.5524], ["O", "4i", 0.3203, 0, 0.8793], ["O", "8j", 0.0233, 0.2478, 0.3348]], "relaxed_in": "r²SCAN", "starting_structure": "a calculated one from the Open Quantum Materials Database"}, "values": {"host_band_gap_eV": 7.39, "stable_charges": [0, -1], "further_charges_may_be_stable": true, "transition_levels": [{"charges": "0/-1", "above_valence_band_eV": 1.21, "below_conduction_band_eV": 6.19, "kind": "hole localised at the defect"}], "formation_energy_with_fermi_level_at_valence_band_top_eV": {"0": 1.31, "-1": 2.52}, "formation_energy_with_fermi_level_in_mid_gap_eV": -1.18, "growth_for_these_energies": {"favours_the_defect": "most", "chemical_potentials_from_elements_at_0_K_eV": {"K": -3.64, "Ba": -7.66}, "in_equilibrium_with": ["O₂ gas at 1000 K and 1 bar", "solid SiO₂ from the Materials Project", "solid Si₅O(PO₄)₆ from the Materials Project", "solid KPO₃ from the Materials Project"]}, "unpaired_electrons": {"0": 1, "-1": 0}, "capture_of_a_carrier": {"charge_before": 0, "captures": "electron", "zero_phonon_line_eV": 6.19, "relaxation_energy_eV": 1.29, "mean_phonon_energy_meV": 87, "huang_rhys_factor": 14.9, "classical_barrier_to_nonradiative_capture_eV": 4.62, "emission_peak_if_radiative_eV": 4.89, "emission_width_at_300_K_eV": 0.82}}, "ground_state": {"method": "r²SCAN", "program": "our DFT code", "energy_above_hull_meV_per_atom": 0, "magnetic_order": "none"}, "notes_on_the_results": {"notes": ["Aligned by the mean electrostatic potential, HSE06's valence-band top lies 0.87 eV below r²SCAN's, and its conduction-band bottom 0.32 eV above r²SCAN's, whose gap is 6.20 eV with the supercell's settings. Unless it is said below, a deep level stays put while those edges move, so its depth changes by that edge's shift.", "At the level (0/−1) the hole is localised on a single O (one with 2 Ba, 1 K and 1 P neighbours). Its energy is taken from the orbital that it empties, in the distorted cell with that orbital filled, since r²SCAN would spread it out, and moves with the valence-band top from r²SCAN to HSE06. It isn't known whether the defect can turn positive, since no starting structure put a second hole into the first one's distortion.", "At a charge of −1, it has 10 O at 2.82 to 3.07 Å, where Ba had 10 O at 2.77 to 2.97 Å. At a charge of 0 the defect has the localised hole. 67% of its orbital is on one O, with 26% in all on two more O nearby. The first O's bond to P, of 1.51 Å, lengthens by 0.06 Å, its 2 bonds to Ba, of 2.72 to 2.89 Å, lengthen by between 0.18 and 0.25 Å, and its bond to K, of 3.06 Å, lengthens by 0.09 Å.", "At a charge of 0 the defect can capture an electron from the conduction-band bottom, which frees 6.19 eV. The atoms then move, by 3.3 amu^½ Å in mass-weighted distance, and give 1.29 eV to phonons, so the emission peaks at 4.89 eV. Of that relaxation, 0.41 eV is the correction for the cell's size, mostly for the ions' polarisation beyond it. The motion and its forces are only those within the cell. By the forces that set off that motion, the phonons' mean energy is 87 meV, and so the Huang–Rhys factor is 15. That makes the band 0.79 eV wide at half its height in the cold, and 0.82 eV at 300 K. The two states' parabolas cross 4.6 eV up, which is the classical barrier to capture without light. Any error in HSE06's gap passes into these energies. Stiff modes rule the phonons' mean energy, so the Huang–Rhys factor is a lower bound. In our tests in GaN, this method's emission peaks were 0.15 to 0.9 eV too low.", "By this method a hole also traps itself in the perfect crystal, by 0.62 eV, so no more than the rest of its depth binds it to the defect.", "O₂ is taken as no richer than at 1000 K and 1 bar, and all else is at 0 K. With the Fermi level less than 4.88 eV below the conduction-band bottom its energy is below zero, so it would form until it had pushed the Fermi level back.", "Only the nearest neighbours are listed, so longer bonds may be left out. HSE06 often makes so wide a gap too narrow, by a few tenths of an eV or, in the widest, by over 2 eV, so levels may lie further from one edge or both than is given, and one just inside the true gap may be missed. The edges' error also passes into the formation energies of charged states, and of those with a shallow or localised carrier."]}, "run_times": {"this_property": ["Our DFT code, r²SCAN single point (12 atoms, 64 k-points): 7 s on 4 vCPUs (AMD EPYC).", "Our DFT code, HSE06 single point with band energies (12 atoms, 36 k-points, bands at 2 k-points): 30 s on 16 vCPUs (AMD EPYC).", "Our DFT code, r²SCAN single point with band energies (12 atoms, 147 k-points, bands at 4 k-points): 12 s on 4 vCPUs (AMD EPYC).", "Our DFT code, r²SCAN DFPT Γ-point phonons, permittivity and Born charges with their ground state (12 atoms, 64 k-points, further k-points of its own for the field's response): 18 s on 16 vCPUs (AMD EPYC).", "pydefect, finite-size charge corrections, 14 runs: 2 to 5 s each on 4 vCPUs (AMD EPYC), summing to 45 s.", "Its runs, timed or not, include those on the perfect crystal, and any on an element, but not those behind its hull of competing phases."]}}